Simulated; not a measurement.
{"formula": "KAgInF6", "space_group": "C2", "property": "a calculation that gave no result", "of": {"calculation": "magnetocrystalline anisotropy", "settings": {"functional": "r2SCAN", "self-consistent": false}}, "method": {"name": "magnetocrystalline anisotropy, for the crystal as relaxed in r²SCAN", "program": "dft"}, "notes": ["The remaining notes are on the crystal's structure and ground state.", "r²SCAN can choose the wrong magnetic order, or give one to a crystal that really has none."], "caution": "The crystal's structure or ground state is in some doubt; see the notes after the results.", "structure": {"cell": {"a": 5.968, "b": 9.702, "c": 5.511, "beta": 92.08}, "sites": [["K", "2a", 0, 0, 0], ["Ag", "2b", 0, 0.6733, 0.5], ["In", "2b", 0, 0.3339, 0.5], ["F", "4c", 0.1353, 0.5033, 0.6985], ["F", "4c", 0.1549, 0.1986, 0.7322], ["F", "4c", 0.1949, 0.8268, 0.6867]], "relaxed_in": "r²SCAN", "starting_structure": "a calculated one from the Alexandria database"}, "ground_state": {"method": "r²SCAN", "program": "dft", "energy_above_hull_meV_per_atom": 52, "magnetic_order": "ferromagnetic", "kind_of_order_is_decided_in_this_method": false}, "notes_on_the_results": {"notes": ["The anisotropy is not settled, since second variation couldn't be solved, and self-consistent runs alone aren't made for an order of so low a symmetry. The finest k-mesh has 64 points, with a smearing of 0.05 eV.", "The remaining notes are on the crystal's structure and ground state.", "The magnetic order is undecided, since the lowest states are too close to rank with confidence.", "Without a U, the gap in r²SCAN of a compound with moments on an open d shell can be several times too narrow."]}, "run_times": {"this_calculation": ["r²SCAN single point with force-theorem magnetic anisotropy, stopped by an error (9 atoms, 4×4×4 k-mesh, spin-polarised): 15 s on 16 vCPUs (Intel Xeon).", "r²SCAN single point (9 atoms, 4×4×4 k-mesh, spin-polarised): 13 s on 4 vCPUs (AMD EPYC).", "pymatgen, Ewald sums of magnetic dipoles: 1 s on 4 vCPUs (Intel Xeon).", "Together these used 4.9 vCPU-minutes."]}}